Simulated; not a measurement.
{"formula": "Au4Zn2In", "space_group": "R-3m", "property": "Bader charges", "method": {"name": "r²SCAN, with Bader's analysis of the density", "program": "our DFT code", "known_error": "In our tests on over 100 crystals, our DFT code's and VASP's mean charges of an element differed by 0.01 e in the median, and by about 0.3 e at most, in perchlorates, where our DFT code's match a calculation with all the electrons."}, "notes": ["Sites are numbered by element in the order of the structure's list, and are given only where an element's atoms differ by 0.05 e or more.", "A Bader charge is not an oxidation state: in a salt it's usually smaller, and in an alloy it also counts how the atoms share the space.", "Our own script averages the atoms' charges, and gives any maximum of the density on a bond between two like atoms of a non-metal or metalloid to those atoms.", "Electrons between the atoms, as in an electride, count as an atom's unless the density has a maximum there.", "The values leave out spin–orbit coupling."], "structure": {"cell": {"a": 4.404, "c": 22.806}, "sites": [["Au", "6c", 0, 0, 0.1295], ["Au", "6c", 0, 0, 0.3929], ["Zn", "6c", 0, 0, 0.2424], ["In", "3a", 0, 0, 0]], "relaxed_in": "r²SCAN", "starting_structure": "a calculated one from the Alexandria database"}, "values": {"mean_charges_e": {"Au": -0.51, "Zn": 0.61, "In": 0.8}, "charges_of_unlike_sites_e": {"Au1": -0.36, "Au2": -0.65}, "mean_basin_volumes_Å3": {"Au": 21.9, "Zn": 11.7, "In": 16.6}}, "ground_state": {"method": "r²SCAN", "program": "our DFT code", "energy_above_hull_meV_per_atom": 77, "magnetic_order": "none"}, "run_times": {"this_property": ["Our DFT code, r²SCAN single point with Bader charges (7 atoms, 864 k-points): 22 s on 4 vCPUs (Intel Xeon)."]}}